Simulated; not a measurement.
{"formula": "CsCdCl3", "space_group": "Pm-3m", "property": "spin–orbit splittings at the band edges", "method": {"name": "r²SCAN with spin–orbit coupling", "program": "dft", "known_error": "In our tests on 11 semiconductors with no atom heavier than tellurium, r²SCAN's split-off energies were typically 5% under the measured ones (in Carrier and Wei, arXiv:cond-mat/0403409), while its gaps are usually too narrow, and its spin splittings have had only one test against measurement (Sakano et al., arXiv:1205.3005)."}, "notes": ["The bands, and so the gap, were made self-consistent with spin–orbit coupling, with no atom moved.", "The crystal has an inversion, which with time reversal keeps every level twofold, so no band's spins are split.", "The remaining notes are on the crystal's structure and ground state.", "The gap of a halide in r²SCAN+rVV10 is typically 25 to 35% too narrow, by our tests."], "values": {"r²SCAN_gap_without_the_coupling_eV": 2.53, "r²SCAN_gap_with_the_coupling_eV": 2.52, "valence_top_at": "R", "conduction_bottom_at": "Γ", "valence_spin_splitting_meV": 0, "valence_spin_splitting_coefficient_α_eV_Å": 0, "conduction_spin_splitting_meV": 0, "conduction_spin_splitting_coefficient_α_eV_Å": 0}, "measured": ["Measured on CsCdCl3 (P63/mmc): optical gap 4.75 eV (optical absorption)."], "structure": {"cell": {"a": 5.218}, "sites": [["Cs", "1a", 0, 0, 0], ["Cd", "1b", 0.5, 0.5, 0.5], ["Cl", "3c", 0, 0.5, 0.5]], "relaxed_in": "r²SCAN+rVV10", "starting_structure": "a calculated one from the Materials Project"}, "ground_state": {"method": "r²SCAN+rVV10", "program": "dft", "energy_above_hull_meV_per_atom": 0, "magnetic_order": "none"}, "notes_on_the_results": {"notes": ["Without the coupling, neither edge is a threefold level that lies clear of the other bands, so no split-off energy is given."]}, "run_times": {"this_property": ["r²SCAN single point, 2 runs (5 atoms): 4 s (54 k-points) and 5 s (256 k-points) on 4 vCPUs (AMD EPYC).", "r²SCAN single point with band energies, 2 runs (5 atoms, 54 k-points): 5 s (bands at 36 k-points) and 5 s (bands at 10 k-points) on 4 vCPUs (AMD EPYC).", "r²SCAN+SOC single point with band energies (5 atoms, 54 k-points, with a search for the band edges over many further k-points): 6 s on 16 vCPUs (AMD EPYC).", "Together these used 2.9 vCPU-minutes."]}}